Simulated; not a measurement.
{"formula": "Sc8Sb", "space_group": "I4/mmm", "property": "relaxed structure and formation energy", "method": {"name": "r²SCAN", "program": "dft", "known_error": "On alloys and other crystals with few anions or none in our tests, it missed measured formation enthalpies by 0.05 eV per atom and volumes by 1.5% on average. Its competing phases and elements may have used any of our builds. Put on one zero, their energies agreed within 0.13 meV per atom in nine of ten, but about one magnetic run in fifty ended in another state."}, "notes": ["A learned potential took the relaxation's first steps, and DFT finished it. No distortion of lower symmetry was looked for, except any that an order of spins or orbitals brings, so the crystal may be unstable against one.", "The values with spin–orbit coupling rest on a further run, with no atom moved and the spins started along c. All the others leave it out.", "The hull is built from a list of measured and predicted phases of these elements, in the same method. Most of those were relaxed by a learned potential and then loosely by DFT, which in a few left the potential's cell as it was.", "In our tests the cohesive energies of 22 transition metals missed by 0.4 eV per atom on average, and a compound carries its elements' errors in proportion.", "The states at the Fermi level are averaged over about 0.1 eV.", "A label such as Sc1 counts that element's sites, in the structure's order.", "The formation energy is relative to hcp Sc (ferromagnetic in r²SCAN, unlike the real metal; the moments lower that metal by about 40 meV per Sc atom) and rhombohedral Sb.", "Our list of phases has no other structure of this formula, so none was compared."], "caution": "Some of these results are doubtful; see the notes after them.", "structure": {"cell": {"a": 9.873, "c": 4.437}, "sites": [["Sc", "8h", 0.3394, 0.3394, 0], ["Sc", "8i", 0.3298, 0, 0], ["Sb", "2a", 0, 0, 0]], "relaxed_in": "r²SCAN", "before_relaxation": {"source": "a calculated one from the Alexandria database", "space_group": "I4/mmm", "cell": {"a": 9.85, "c": 4.407}, "sites": [["Sc", "8h", 0.3366, 0.3366, 0], ["Sc", "8i", 0.3352, 0, 0], ["Sb", "2a", 0, 0, 0]]}}, "values": {"formation_energy_eV_per_atom": -0.204, "energy_above_hull_meV_per_atom": 96, "cohesive_energy_eV_per_atom": 4.07, "band_gap_eV": 0.0, "states_at_fermi_level_per_eV_per_atom": 1.13, "unenhanced_sommerfeld_coefficient_mJ_per_K2_per_mol_of_atoms": 2.66, "density_g_per_cm3": 3.7, "volume_Å3_per_atom": 24.03, "magnetic_order": "antiferromagnetic", "kind_of_order_is_decided_in_this_method": false, "net_moment_μB_per_formula_unit": 0.0, "formation_energy_with_spin_orbit_eV_per_atom": -0.203, "band_gap_with_spin_orbit_eV": 0.0, "states_at_fermi_level_with_spin_orbit_per_eV_per_atom": 1.13, "dimensions_of_bonding": 3, "is_polar": false, "nearest_neighbours_Å": {"Sc–Sb": 3.15, "Sc–Sc": 3.17}, "neighbours": {"Sc1": "2 Sb at 3.15 Å and 10 Sc at 3.17 to 3.35 Å [cuboctahedron]", "Sc2": "11 Sc at 3.20 to 3.36 Å and 1 Sb at 3.26 Å [cuboctahedron]", "Sb": "12 Sc (8 at 3.15 and 4 at 3.26 Å) [cuboctahedron]"}, "lowest_mixture_of_other_formulas": [{"formula": "Sc", "share_of_atoms": 0.667}, {"formula": "Sc2Sb", "space_group": "P4/nmm", "share_of_atoms": 0.333, "formation_energy_eV_per_atom": -0.899, "structure_is_from": "the Materials Project"}], "energy_above_that_mixture_meV_per_atom": 96}, "notes_on_the_results": {"notes": ["The magnetic order is undecided, since the lowest states are too close to rank with confidence. DFT often gives a metal weak moments that the real one lacks, so this one's may not be real."]}, "run_times": {"relaxation_and_ground_state": ["The learned potential PET-MAD, first guess at the structure, which DFT may not use (9 atoms): 9 s on 4 vCPUs (AMD EPYC).", "r²SCAN single point, 18 runs (9 atoms): from 11 s (48 k-points, spin-polarised) to 82 s (192 k-points, spin-polarised, light settings) on 4 vCPUs (AMD EPYC), summing to 12 min.", "r²SCAN single point, 19 runs (spin-polarised): from 9 s (18 atoms, 96 k-points, light settings) to 38 s (9 atoms, 192 k-points, light settings) on 16 vCPUs (AMD EPYC), summing to 7.5 min.", "r²SCAN relaxation, 2 runs (spin-polarised, 5 steps): 16 s (9 atoms, 180 k-points) and 20 s (18 atoms, 90 k-points) on 16 vCPUs (AMD EPYC).", "r²SCAN single point, 2 runs (9 atoms, 192 k-points, spin-polarised, light settings): 4.0 to 5.9 min each on 4 vCPUs (AMD EPYC).", "r²SCAN single point with band energies (18 atoms, 324 k-points, bands at 84 k-points, spin-polarised): 53 s on 16 vCPUs (AMD EPYC).", "r²SCAN single point with density of states (18 atoms, 63 k-points, 504-point k-mesh for the density of states, spin-polarised): 25 s on 16 vCPUs (AMD EPYC).", "r²SCAN+SOC single point with density of states (18 atoms, 63 k-points, 504-point k-mesh for the density of states): 1.7 min on 16 vCPUs (AMD EPYC).", "Together these used 4.4 vCPU-hours."]}}